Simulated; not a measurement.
{"formula": "Tl2Ba2Ca3Cu4O12", "space_group": "I4/mmm", "property": "relaxed structure and formation energy", "method": {"name": "r²SCAN+U (U = 3 eV on Cu)", "program": "dft", "known_error": "On oxides, oxysalts and halides of mono- and divalent Cu in our tests, each left out of the fit of its elements' energies, it missed measured formation enthalpies by 0.02 eV per atom on average. Its competing phases and elements may have used any of our builds. Put on one zero, their energies agreed within 0.13 meV per atom in nine of ten, but about one magnetic run in fifty ended in another state."}, "notes": ["A learned potential took the relaxation's first steps, and DFT finished it. No distortion of lower symmetry was looked for, except any that an order of spins or orbitals brings, so the crystal may be unstable against one.", "The values with spin–orbit coupling rest on a further run, with no atom moved and the spins started along c. All the others leave it out.", "The hull is built from a list of measured and predicted phases of these elements, in the same method. Most of those were relaxed by a learned potential and then loosely by DFT, which in a few left the potential's cell as it was.", "The energies of the metals with a U, and of O₂, F₂ and Cl₂, each have a shift that is fitted to measured formation enthalpies.", "A label such as Ca1 counts that element's sites, in the structure's order.", "The relaxed crystal is itself among the listed phases, one from the Materials Project.", "Its gap is called direct or indirect in the zone of the magnetic cell, which is twice as large as the crystal's primitive cell and folds its bands.", "In our tests on ten oxides and oxychlorides of divalent Cu, the gap in r²SCAN with a U missed measured ones by 0.4 eV on average, and was from 1.0 too narrow to 0.4 too wide.", "r²SCAN+U can choose the wrong magnetic order, or give one to a crystal that really has none.", "Where Cu is beyond divalent, the gap and the moments can be false: r²SCAN with a U gave both to LaCuO₃, whose films are paramagnetic metals (Wang et al., arXiv:2504.07369, 2025)."], "caution": "Some of these results are doubtful; see the notes after them.", "structure": {"cell": {"a": 3.856, "c": 42.556}, "sites": [["Tl", "4e", 0, 0, 0.2766], ["Ba", "4e", 0, 0, 0.1556], ["Ca", "2a", 0, 0, 0], ["Ca", "4e", 0, 0, 0.0742], ["Cu", "4e", 0, 0, 0.3905], ["Cu", "4e", 0, 0, 0.4629], ["O", "4e", 0, 0, 0.2287], ["O", "4e", 0, 0, 0.3232], ["O", "8g", 0, 0.5, 0.037], ["O", "8g", 0, 0.5, 0.1106]], "relaxed_in": "r²SCAN+U (U = 3 eV on Cu)", "before_relaxation": {"source": "a calculated one from the Materials Project", "space_group": "I4/mmm", "cell": {"a": 3.881, "c": 43.25}, "sites": [["Tl", "4e", 0, 0, 0.2765], ["Ba", "4e", 0, 0, 0.157], ["Ca", "2a", 0, 0, 0], ["Ca", "4e", 0, 0, 0.075], ["Cu", "4e", 0, 0, 0.3899], ["Cu", "4e", 0, 0, 0.4625], ["O", "4e", 0, 0, 0.2283], ["O", "4e", 0, 0, 0.3235], ["O", "8g", 0, 0.5, 0.0372], ["O", "8g", 0, 0.5, 0.111]]}}, "values": {"formation_energy_eV_per_atom": -1.869, "energy_above_hull_meV_per_atom": 5, "band_gap_eV": 0.09, "gap_is_direct": false, "least_direct_gap_eV": 0.49, "density_g_per_cm3": 6.56, "volume_Å3_per_atom": 13.75, "magnetic_order": "antiferromagnetic", "kind_of_order_is_decided_in_this_method": true, "net_moment_μB_per_formula_unit": 0.0, "formation_energy_with_spin_orbit_eV_per_atom": -1.864, "band_gap_with_spin_orbit_eV": 0.11, "dimensions_of_bonding": 3, "is_polar": false, "nearest_neighbours_Å": {"Cu–O": 1.93, "Tl–O": 1.98, "Ca–O": 2.47, "Ba–O": 2.72}, "neighbours": {"Tl": "6 O (1 at 1.98, 1 at 2.04 and 4 at 2.74 Å, the nearest two 180° apart)", "Ba": "9 O (4 at 2.72, 4 at 2.87 and 1 at 3.11 Å)", "Ca1 and Ca2": "8 O at 2.47 to 2.49 Å [CaO₈ cube]", "Cu1": "5 O (4 at 1.93 and 1 at 2.86 Å) [CuO₄ square]", "Cu2": "4 O at 1.93 Å [CuO₄ square]", "O1": "5 Tl (1 at 2.04 and 4 at 2.74 Å) and 1 Ba at 3.11 Å", "O2": "1 Tl at 1.98 Å, 1 Cu at 2.86 Å and 4 Ba at 2.87 Å", "O3": "2 Cu at 1.93 Å (180° apart) and 4 Ca at 2.49 Å", "O4": "2 Cu at 1.93 Å (177° apart), 2 Ca at 2.47 Å and 2 Ba at 2.72 Å"}, "shortest_distances_of_other_pairs_Å": {"Cu–Cu": 3.08, "Ca–Cu": 3.11, "Ca–Ca": 3.16, "Ba–Cu": 3.36, "Ba–Ca": 3.47, "Tl–Tl": 3.54, "Ba–Ba": 3.86, "Tl–Ba": 3.97}, "lowest_mixture_of_other_formulas": [{"formula": "Ca2CuO3", "space_group": "Immm", "share_of_atoms": 0.313, "formation_energy_eV_per_atom": -2.476, "structure_is_from": "the Materials Project"}, {"formula": "Tl2BaO4", "space_group": "Pnma", "share_of_atoms": 0.304, "formation_energy_eV_per_atom": -1.528, "structure_is_from": "the Materials Project"}, {"formula": "CaCu3O4", "space_group": "Pm-3n", "share_of_atoms": 0.209, "formation_energy_eV_per_atom": -1.446, "structure_is_from": "the Materials Project"}, {"formula": "BaCuO2", "space_group": "Cmcm", "share_of_atoms": 0.174, "formation_energy_eV_per_atom": -1.914, "structure_is_from": "the Materials Project"}], "energy_above_that_mixture_meV_per_atom": 5}, "notes_on_the_results": {"notes": ["Through its 6 O, Tl shares edges with 8 Tl and 4 Ba, and corners with 4 Tl (Tl–O–Tl 170°), 1 Ba and 1 Cu. Through its 9 O, Ba shares faces with 4 Ba, 1 Ca and 4 Cu, edges with 4 Tl, and corners with 1 Tl, 4 Ba and 4 Ca. Through its 8 O, Ca1 shares faces with 2 Ca, edges with 4 Ca and 8 Cu, and corners with 8 Ca. Through its 8 O, Ca2 shares faces with 1 Ba and 1 Ca, edges with 4 Ca and 8 Cu, and corners with 4 Ba and 4 Ca. Through its 5 O, Cu1 shares faces with 4 Ba, edges with 4 Ca, and corners with 1 Tl and 4 Cu (Cu–O–Cu 177°). Through its 4 O, Cu2 shares edges with 8 Ca, and corners with 4 Cu (Cu–O–Cu 180°).", "The formation energy is relative to hcp Tl, bcc Ba, fcc Ca, Cu's fitted energy and O₂'s fitted energy.", "Another structure of this formula, one from the Materials Project in space group I4/mmm too but with its atoms arranged differently, lies 19 meV per atom above the crystal.", "Occupations of the d shells' natural orbitals, out of 1 for each spin, with U = 3 eV on Cu: Cu1, majority 1.00 × 3, 0.97 × 2 and minority 1.00 × 3, 0.97, 0.46; Cu2, majority 1.00 × 3, 0.97 × 2 and minority 1.00 × 3, 0.96, 0.47.", "The electrons with a U may settle in several states, and this is the lowest that a search found in this cell.", "Spin–orbit coupling changes the gap by at most a third, and on average narrows the direct gaps by under a third of the least one, so the bands are taken not to be inverted by it. Its band edges weren't searched for again with spin–orbit coupling, so its gap with that may be too wide."]}, "run_times": {"relaxation_and_ground_state": ["The learned potential PET-MAD, first guess at the structure, which DFT may not use (23 atoms): 17 s on 4 vCPUs (AMD EPYC).", "r²SCAN+U single point, 9 runs (23 atoms): from 15 s (81 k-points, light settings) to 51 s (81 k-points, spin-polarised, light settings) on 4 vCPUs (AMD EPYC), summing to 5.3 min.", "r²SCAN+U single point, 19 runs (spin-polarised): from 15 s (23 atoms, 144 k-points, light settings) to 2.4 min (46 atoms, 100 k-points, light settings) on 16 vCPUs (AMD EPYC), summing to 16 min.", "r²SCAN+U search for the lowest filling of the orbitals, 2 runs (spin-polarised, light settings): 47 s (46 atoms, 9 k-points) and 6.8 min (23 atoms, 25 k-points) on 4 vCPUs (AMD EPYC).", "r²SCAN+U single point (23 atoms, 49 k-points, spin-polarised): 46 s on 4 vCPUs (AMD EPYC).", "r²SCAN+U relaxation, 2 runs (spin-polarised): 29 s (23 atoms, 121 k-points, 6 steps) and 97 s (46 atoms, 77 k-points, 7 steps) on 16 vCPUs (AMD EPYC).", "r²SCAN+U single point with band energies, 3 runs (46 atoms, spin-polarised): from 32 s (25 k-points, bands at 11 k-points) to 90 s (77 k-points, bands at 58 k-points) on 16 vCPUs (AMD EPYC), summing to 3.1 min.", "r²SCAN+U+SOC single point with band energies (46 atoms, 25 k-points, bands at 11 k-points): 1.9 min on 16 vCPUs (AMD EPYC).", "Together these used 7.1 vCPU-hours."]}}